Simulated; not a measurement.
{"formula": "Rb2KWF6", "space_group": "Fm-3m", "property": "magnetic ordering temperature, exchange couplings and magnons", "method": {"name": "r²SCAN+U (U = 3 eV on W) fit to collinear orders' energies, with a classical Monte Carlo", "program": "The DFT code and UppASD 6.0.2", "known_error": "On oxides and fluorides with a U it was mostly too low, and came within a quarter of the measured ordering temperature for 7 of 9 in our first test but only 1 of 11 in a second, where it gave 0.1 to 2 times the measured one, and it was far too high for a ferromagnetic iodide."}, "notes": ["These values belong to the calculated collinear order, which may well not be the real one, and another order would have others.", "The couplings are from the energies of collinear orders, with the relaxed crystal held. 10 runs were made, in cells of up to 40 atoms. The k-meshes have 12 to 36 points.", "The model leaves out anisotropy, which can hold a collinear order against a small gain.", "The Curie–Weiss temperature is much rougher than an ordering temperature, and can have the wrong sign where couplings compete.", "A coupling's neighbours are the number of such pairs that an atom of its first site has, on average.", "With the same couplings, quantum spins S would have mean-field and Curie–Weiss temperatures (S + 1)/S times as large as these classical ones.", "With a U the couplings and magnons may still be too strong. Classical spins order too low, which can hide that in the temperature.", "The values leave out spin–orbit coupling.", "The remaining notes are on the crystal's structure and ground state.", "The gap in r²SCAN+U may be too narrow, but a U on Mo or W can also open a gap in a crystal that is really a metal.", "The magnetic orders were compared without spin–orbit coupling, which is strong on W, and can change which is lowest.", "r²SCAN+U can choose the wrong magnetic order, or give one to a crystal that really has none."], "caution": "Some of these results are doubtful; see the notes after them.", "structure": {"cell": {"a": 9.1}, "sites": [["Rb", "8c", 0.25, 0.25, 0.25], ["K", "4a", 0, 0, 0], ["W", "4b", 0.5, 0.5, 0.5], ["F", "24e", 0.2726, 0, 0]], "relaxed_in": "r²SCAN+U (U = 3 eV on W)", "starting_structure": "a calculated one from the Alexandria database"}, "values": {"curie_temperature_K": null, "mean_field_temperature_K": null, "curie_weiss_temperature_K": -1.1, "model_keeps_the_order": false, "magnon_bandwidth_meV": null, "mean_spins_with_what_they_induce_μB": {"W": 3.0}, "chief_couplings": [{"pair": "W–W", "distance_Å": 6.43, "neighbours": 12, "J_meV": -0.02}, {"pair": "W–W", "distance_Å": 9.1, "neighbours": 6, "J_meV": 0.0}]}, "ground_state": {"method": "r²SCAN+U", "program": "dft", "energy_above_hull_meV_per_atom": 10, "magnetic_order": "ferromagnetic", "kind_of_order_is_decided_in_this_method": false}, "notes_on_the_results": {"notes": ["They are fitted to E = −Σ J e·e over pairs of unit vectors, so a positive J favours parallel spins. There are 2 couplings, out to 9.1 Å, which take in those of longer bonds. The fit misses the energies by 0.00 meV per spin, where those energies span 0.19 meV per spin. One of the orders lies 0.19 meV per spin below the calculated order.", "All of one atom's couplings add up to: W −0.29 meV.", "Cooled in UppASD, the model ends in another collinear order, 0.19 meV per spin below this order. In that state the W–W pairs at 6.43 Å that are parallel in this order have a mean cosine of −0.33, and the W–W pairs at 9.10 Å that are parallel in this order have a mean cosine of +0.33.", "In a classical Monte Carlo (UppASD) the cooled state orders at 0.12 K, against 0.33 K in mean field. Since that state isn't the collinear order that was calculated, neither of its temperatures is given as a value.", "The remaining notes are on the crystal's structure and ground state.", "The lowest calculated mixture of competing phases rests on the fitted energy of W, with which that metal's compounds are usually off by 0.1 eV for each of its atoms, and seldom by over 0.3. Alloys and other metal-rich compounds of W are left out in r²SCAN+U, and one of them might lower the mixture.", "The magnetic order is undecided, since the lowest states are too close to rank with confidence.", "The gap depends on the order: in r²SCAN+U and on the same k-points, another state, with opposed spins and no net moment, has a gap that is 0.13 eV wider."]}, "run_times": {"this_property": ["r²SCAN+U single point, 6 runs (spin-polarised): from 20 s (20 atoms, 36 k-points) to 49 s (40 atoms, 16 k-points) on 4 vCPUs (Intel Xeon), summing to 3.1 min.", "r²SCAN+U single point, 4 runs (40 atoms, 12 k-points, spin-polarised): 13 to 19 s each on 16 vCPUs (Intel Xeon), summing to 62 s.", "UppASD, classical Heisenberg Monte Carlo temperature scan with the model's ground state (1 spin and 9 couplings per cell, supercells of some thousands of spins): 25 s on 16 vCPUs (AMD EPYC).", "Together these used 36 vCPU-minutes."]}}